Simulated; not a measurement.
{"property": "capture of carriers at a defect's level", "host": "α-Al₂O₃", "formula": "Al2O3", "space_group": "R-3c", "defect": "Hf on a site of Al next to a vacancy of O", "symbol": "Hf_Al–v_O", "level": "(+3/+2)", "method": "Every value is calculated by DFT, and not measured, in our plane-wave PAW DFT code. Each is under its method's name: the screened hybrid HSE06; DD-r²SCAN, which is r²SCAN with a share of 1/ε∞ = 0.322 of unscreened exact exchange; the middle-range hybrid HISS; or plain r²SCAN, whose gap is too narrow. The cell has 190 sites, on r²SCAN's lattice, with one mean-value k-point and smooth cutoffs centred on 510 eV (HSE06 and HISS) and 540 eV (DD-r²SCAN and r²SCAN). Each charge's start came from a search of many sites, shapes and spins in r²SCAN and HSE06, on an earlier build. HSE06 relaxed those starts. To find two states that a downhill path joins, one charge's structure is then given the other charge and relaxed. Each method relaxed both states at those spins, and followed each along the line through the minima, with closed shells kept unpolarised. Lower electronic states were searched for at both minima's structures, and not at the other points. The points take a looser SCF tolerance than the default, which moved a test's energy by under 0.2 meV. Where the carrier leaves its orbital on the defect, the difference of the two curves is extended as a straight line. Levels have Kumagai and Oba's correction (Phys. Rev. B 89, 195205), and count from that method's own band edges. The ions beyond the cell are added, as a second vibration that a point charge displaces, to the relaxation energies, Huang–Rhys factors, light, barriers and cross-sections. Cross-sections follow Alkauskas, Yan and Van de Walle (Phys. Rev. B 90, 075202), on each method's anharmonic curves. All take HSE06's electron–phonon coupling with the bands within 26 meV of the edge, uncorrected for the cell's charge, and a point charge's Sommerfeld factor at HSE06's harmonic mean mass. That analysis is by our own code. There is no spin–orbit coupling, dispersion term, vibrational entropy or narrowing of the gap by vibrations.", "lab_check": {"result": "This kind missed most of the marks that were set before it was compared with measurements. Only its levels passed. The figures are HSE06's, mostly for Si, Ge and GaN, and no gate oxide or silicon nitride was checked.", "levels": "Passed in HSE06 and DD-r²SCAN, and missed in the other two. 55 of 57 were found, and missed by 0.13 eV on average (10% of the gap), and by up to 0.67. DD-r²SCAN's missed by 0.13, HISS's by 0.18 and r²SCAN's by 0.28. Differences within a host missed by 0.14 eV, which is 90% of their mean size, though those over 0.2 eV had the right sign in 93% of pairs. The only three in oxides (Ga₂O₃ and ZnO) were all about 0.4 eV too shallow (34 to 71% of their depth). HSE06's gaps of GaN and AlN are 8% too narrow, and the other hybrids' 5 to 16% too wide. Oxides' gaps may be further off.", "relaxation_energies": "Missed. 20 were too large by 0.17 eV on average (53% of the measured mean), as an offset and not a factor, and the other hybrids' were larger still. In GaN about 0.07 eV of that comes from how the measured ones are defined. Changes within a host were good to 28%, and those over 0.1 eV had the right sign in 96% of pairs. Ten phonon energies were 37% too low, largely as they leave out the ions beyond the cell.", "light": "Missed. All 16 energies were too low, by 0.45 eV on average (17%; DD-r²SCAN's missed by 12% and HISS's by 11%) and by up to 1.3 in ZnO, though changes over 0.2 eV within a host all had the right sign. Ten widths in GaN were within 11% on average, but their order was unreliable.", "cross_sections": "Missed badly. 30 of 44 got a value. The 16 that release under three times their relaxation energy were off by a median factor of 10, and by up to 10⁵. The other 14 were off by a median factor of about 6,000, and by up to 10¹⁰ or more, nearly all too low, as were all 7 at attractive centres.", "barriers": "Missed. The cross-sections' own had a value for only 11, which missed by 0.02 eV on average, or as much as their size. Of the 16 classical barriers on the curves, 8 were under 0.1 eV, and the rest were 0.12 to 2.3 eV. So a high barrier or a small cross-section here doesn't show that the real capture is slow."}, "known_error": "A random sample, of 69 levels of 25 defects, was repeated in HSE06 in a cell about twice as large, at one k-point. In gaps over 2 eV the levels moved by 0.3% of the gap on average, the relaxation energies by 1.5% of their mean and the barriers by 5% of theirs. In narrower gaps those were 1.3%, 7% and 27%, the last mostly in a few cases. Cross-sections typically moved under twofold, but at worst by over 10⁵ (in Ge). By the later, fuller set of those repeats, about one in nine distances between the minima, and one in seven Huang–Rhys factors, moved by 10% or more. Searching 26 crossings in all coordinates changed their barriers by about 20% of their mean, and lowered 5 by over 0.1 eV. In a small cell, VASP's HSE06 repeated 172 sums of the two relaxation energies to 0.3% of their mean in the wider gaps, and to 0.5% in the narrower. In one more it ended in another electronic state, and was 55% higher. A barrier that rests on an extended curve is rough. Searching 61 defects again, with three times the random moves, found a lower state at 7 of their 183 stable charges (4%).", "definitions": "Q is the mass-weighted distance along the straight line from the higher charge's minimum (x = 0) to the lower's (x = 1). A charge's relaxation energy is its energy at the other's structure above its own minimum. Its phonon energy is from the cell's curvature along Q about that minimum, and its Huang–Rhys factor counts the phonons in its relaxation. A barrier on the curves is the least classical energy at which the two states meet, with the carrier at its band's edge. Tunnelling or a crossing off the line can make a real activation energy far lower, and a repulsive centre's field adds to it. Marcus's is (released − λ)²/4λ, for the mean relaxation energy λ, where the two are within twofold. A capture is inverted if it releases more than the final charge's relaxation energy. Light's energies are vertical ones, between the level and that band's edge. They're given where they lie in the gap and both charges keep the carrier on the defect, and don't show that it glows. A width is at half height, for a Gaussian. It takes one vibration along the line for all those in the cell, and so is narrower than they would give wherever soft and stiff ones both take part. A cross-section is for direct capture by many phonons alone, into one final structure, and is the coefficient over √(3kT/m), with the density-of-states mass. It leaves out capture through excited or hydrogen-like states, other vibrations, Auger capture and light, so a real one can be far larger. The carrier is taken to be in its band, though many oxides trap holes by themselves. A host's atom between the sites, with an empty site beside it, has sometimes just swung aside by about 1 Å, with its bonds whole. A small v is a vacancy.", "notes_with_values_in_HSE06_unless_they_name_another_method": ["Some of these results are doubtful; see the notes after them."], "band_gap_eV": {"HSE06": 8.11, "DD-r²SCAN": 10.15, "HISS": 9.45, "r²SCAN": 7.15}, "level_above_valence_band_eV": {"HSE06": 2.39, "DD-r²SCAN": 3.38, "HISS": 3.02, "r²SCAN": 1.54}, "distance_between_the_minima_u½Å": {"HSE06": 3.24, "DD-r²SCAN": 3.35, "HISS": 3.31, "r²SCAN": 3.24}, "longest_move_of_an_atom_Å": {"HSE06": 0.21, "DD-r²SCAN": 0.22, "HISS": 0.22, "r²SCAN": 0.21}, "part_of_each_relaxation_energy_from_ions_beyond_the_cell_eV": 0.39, "states": [{"charge": 3, "net_spin_μB": 0, "structure_in_HSE06": "One Hf lies on a 6-fold site of Al, with 5 O at 1.95 to 2.08 Å. A 4-fold site of O is empty, 1.91 Å from the Hf.", "relaxation_energy_eV": {"HSE06": 1.31, "DD-r²SCAN": 1.41, "HISS": 1.42, "r²SCAN": 1.26}, "phonon_energy_meV": {"HSE06": 28, "DD-r²SCAN": 28, "HISS": 29, "r²SCAN": 27}, "Huang_Rhys_factor": {"HSE06": 37.0, "DD-r²SCAN": 40.0, "HISS": 39.0, "r²SCAN": 35.0}}, {"charge": 2, "net_spin_μB": 1, "structure_in_HSE06": "One Hf lies on a 6-fold site of Al, with 5 O at 1.97 to 2.15 Å. A 4-fold site of O is empty, 1.70 Å from the Hf.", "relaxation_energy_eV": {"HSE06": 1.4, "DD-r²SCAN": 1.48, "HISS": 1.49, "r²SCAN": 1.37}, "phonon_energy_meV": {"HSE06": 29, "DD-r²SCAN": 29, "HISS": 29, "r²SCAN": 28}, "Huang_Rhys_factor": {"HSE06": 39.0, "DD-r²SCAN": 41.0, "HISS": 41.0, "r²SCAN": 38.0}}], "electron_capture": {"reaction": "Hf_Al–v_O(+3) + e⁻ → Hf_Al–v_O(+2)", "centre": "attractive", "energy_released_eV": {"HSE06": 5.73, "DD-r²SCAN": 6.76, "HISS": 6.42, "r²SCAN": 5.61}, "barrier_on_the_curves_eV": {"HSE06": "over 2.5", "DD-r²SCAN": "over 2.5", "HISS": "over 2.5", "r²SCAN": "over 2.5"}, "Marcus's_barrier_eV": {"HSE06": "over 2.5", "DD-r²SCAN": "over 2.5", "HISS": "over 2.5", "r²SCAN": "over 2.5"}, "emitted_light_eV": {"HSE06": 4.32, "DD-r²SCAN": 5.28, "HISS": 4.93, "r²SCAN": 4.25}, "its_width_at_0_K_eV": {"HSE06": 0.63, "DD-r²SCAN": 0.64, "HISS": 0.64, "r²SCAN": 0.62}, "absorbed_light_that_frees_the_carrier_eV": {"HSE06": 7.04, "DD-r²SCAN": 8.18, "HISS": 7.85, "r²SCAN": 6.87}, "doubts_on_the_cross_section": "In HSE06 the capture releases over three times its relaxation energy, where one vibration gives far too little, and other routes usually take over. An attractive centre often captures much faster through its hydrogen-like states.", "direct_multiphonon_cross_section_at_300_K_cm²": {"HSE06": "under 1e-24", "DD-r²SCAN": "under 1e-24", "HISS": "under 1e-24", "r²SCAN": "under 1e-24"}, "in_HSE06": {"coupling_eV_per_u½Å": 0.044, "coupling_taken_at": "Hf_Al–v_O(+2)", "Sommerfeld_factor_at_300_K": 30.0}}, "hole_capture": {"reaction": "Hf_Al–v_O(+2) + h⁺ → Hf_Al–v_O(+3)", "centre": "repulsive", "energy_released_eV": {"HSE06": 2.39, "DD-r²SCAN": 3.38, "HISS": 3.02, "r²SCAN": 1.54}, "barrier_on_the_curves_eV": {"r²SCAN": 0.02}, "Marcus's_barrier_eV": {"HSE06": 0.19, "DD-r²SCAN": 0.65, "HISS": 0.42, "r²SCAN": 0.01}, "emitted_light_eV": {"HSE06": 1.07, "DD-r²SCAN": 1.97, "HISS": 1.6, "r²SCAN": 0.28}, "its_width_at_0_K_eV": {"HSE06": 0.6, "DD-r²SCAN": 0.62, "HISS": 0.62}, "absorbed_light_that_frees_the_carrier_eV": {"HSE06": 3.79, "DD-r²SCAN": 4.87, "HISS": 4.51, "r²SCAN": 2.9}, "doubts_on_the_cross_section": "With the coupling at Hf_Al–v_O(+2) instead, HSE06 gives 4.1e-24 cm². A point charge overstates the repulsion of so heavy or weakly screened a carrier.", "direct_multiphonon_cross_section_at_300_K_cm²": {"HSE06": 6.9e-23, "DD-r²SCAN": "under 1e-24", "HISS": "under 1e-24", "r²SCAN": 9e-21}, "in_HSE06": {"coupling_eV_per_u½Å": 0.009, "coupling_taken_at": "Hf_Al–v_O(+3)", "Sommerfeld_factor_at_300_K": 5.9e-06, "coefficient_at_300_K_cm³_per_s": 5.5e-16, "cross_section_cm²": {"150 K": "under 1e-24", "450 K": 8.5e-22}, "its_activation_energy_near_300_K_eV": 0.16}}, "agreement_between_methods": {"the_level_lies": {"in the gap's lower half": "HSE06, DD-r²SCAN, HISS and r²SCAN"}, "the_lower_barrier_on_the_curves_is": {"the hole's": "HSE06, DD-r²SCAN, HISS and r²SCAN"}, "the_electron's_capture_is": {"inverted": "HSE06, DD-r²SCAN, HISS and r²SCAN"}, "the_hole's_capture_is": {"inverted": "HSE06, DD-r²SCAN, HISS and r²SCAN"}, "range_of_λ_among_the_hybrids_as_percent_of_its_mean": 7}, "atoms_in_HSE06": {"orbital_that_takes_the_carrier": "By Löwdin's projections at x = 0.5 and one k-point, which can make like atoms differ, it has 32% on Hf1 (mostly d), 15% on Al2 (mostly p), 8% on Al3 (mostly p), 7% on Al1 (mostly p) and 5% on O3 (mostly p), and 1% on the half of the atoms that is furthest from the defect.", "bonds_and_near_distances_that_change_most_Å_from_+3_to_+2": ["Al2–Hf1 3.560 → 3.237", "Al1–Hf1 3.688 → 3.436", "Al2–Al3 4.011 → 3.813", "O3–Hf1 1.969 → 2.147", "Al4–O3 2.122 → 2.003", "O6–Al6 2.068 → 1.962", "O7–Al7 2.099 → 2.023", "Al2–O8 1.765 → 1.833", "Al5–O9 1.895 → 1.951"], "shortest_distances_between_a_vacancy's_neighbours_Å": ["Al–Al 2.92 → 2.82 (2.65 in the perfect crystal)", "Al–Hf 3.07 → 2.93 (2.79 in the perfect crystal)", "Al–Al 3.13 → 2.98 (2.79 in the perfect crystal)", "Al–Hf 3.56 → 3.24 (3.22 in the perfect crystal)", "Al–Hf 3.69 → 3.44 (3.50 in the perfect crystal)", "Al–Al 4.01 → 3.81 (3.50 in the perfect crystal)"], "columns": "atom | place at x = 0, in Å from the defect's middle | move to x = 1, in Å | moments at x = 0 and 1, in μB | Bader charges likewise", "nearest_atoms": ["Hf1 | 0.40 -0.77 -0.40 | -0.10 0.13 0.14 | 0.00 0.33 | 2.68 2.21", "O1 | 2.16 -0.84 0.44 | -0.02 0.00 -0.02 | 0.00 0.00 | -1.58 -1.59", "O2 | -0.65 -2.20 0.43 | 0.01 -0.02 -0.01 | 0.00 0.00 | -1.58 -1.58", "O3 | 1.12 -1.99 -1.76 | -0.04 0.03 0.00 | 0.00 0.02 | -1.53 -1.62", "O4 | 1.02 0.63 -1.81 | 0.01 -0.01 0.02 | 0.00 0.01 | -1.63 -1.64", "O5 | -1.17 -0.72 -1.77 | 0.00 -0.01 -0.01 | 0.00 0.01 | -1.62 -1.63", "Al1 | 0.38 2.15 1.85 | -0.02 -0.04 -0.06 | 0.00 0.09 | 2.57 2.55", "Al2 | -2.33 0.64 1.41 | 0.13 0.02 -0.08 | 0.00 0.16 | 2.56 2.48", "Al3 | 0.39 2.23 -1.07 | -0.03 -0.04 0.04 | 0.00 0.09 | 2.57 2.55", "O6 | 1.64 1.91 0.37 | 0.07 0.06 0.01 | 0.00 0.04 | -1.72 -1.75", "O7 | -1.29 2.07 -1.69 | -0.01 0.04 -0.05 | 0.00 0.02 | -1.72 -1.73", "Al4 | 0.32 -0.69 -3.23 | 0.01 -0.03 0.08 | 0.00 0.00 | 2.58 2.59", "Al5 | 2.86 -2.16 -0.92 | -0.08 0.03 -0.02 | 0.00 0.00 | 2.59 2.59", "O8 | -3.59 0.68 2.64 | 0.06 -0.02 -0.05 | 0.00 0.00 | -1.73 -1.73", "O9 | 4.22 -2.12 0.40 | -0.02 0.00 -0.01 | 0.00 0.00 | -1.72 -1.72", "Al6 | 2.76 3.44 -0.47 | -0.01 -0.02 0.01 | 0.00 0.00 | 2.59 2.59", "Al7 | -2.05 3.43 -3.10 | 0.01 -0.02 0.00 | 0.00 0.00 | 2.59 2.59"]}, "curves_in_HSE06": {"columns": "x | Q in u½Å | the cell's energy in eV above its own minimum, of Hf_Al–v_O(+3) | of Hf_Al–v_O(+2). Brackets mark a point that the curve leaves out, as one charge's electrons are changing their state there or before it, and a dash one that wasn't obtained.", "points": ["-1.50 | -4.85 | 2.630 | 6.650", "-1.13 | -3.67 | 1.424 | 4.740", "-0.77 | -2.48 | 0.618 | 3.189", "-0.39 | -1.25 | 0.149 | 1.941", "0.00 | 0.00 | 0.000 | 1.009", "0.25 | 0.81 | 0.059 | 0.570", "0.50 | 1.62 | 0.234 | 0.255", "0.75 | 2.43 | 0.520 | 0.064", "1.00 | 3.24 | 0.918 | 0.000", "1.37 | 4.44 | 1.714 | 0.146", "1.75 | 5.66 | 2.786 | 0.611", "2.12 | 6.87 | 4.110 | 1.413", "2.50 | 8.10 | 5.721 | 2.614"]}, "host_crystal": {"primitive_cell_Å": ["-4.7596 0.0000 0.0000", "2.3798 -4.1219 0.0000", "-2.3798 1.3740 4.3321"], "supercell_matrix": [[-2, -3, -1], [0, 2, -1], [3, 0, -1]], "nearest_image_Å": 12.7, "means_over_directions_in_r²SCAN": {"optical_permittivity": 3.1, "static_permittivity": 10.1, "mean_longitudinal_optical_phonon_meV": 108}, "masses_of_one_band_and_valley_in_HSE06": {"electron": {"density_of_states": 0.38, "harmonic_mean": 0.38}, "hole": {"density_of_states": 2.1, "harmonic_mean": 0.9}}}, "notes_on_the_results": {"notes_with_values_in_HSE06_unless_they_name_another_method": ["This Hf_Al–v_O(+3) lies 0.20 eV above the lowest that was found at that charge, and so is metastable. The level between the two charges' lowest states is at 2.59 eV from the valence band's edge.", "In the search for starts this pair at +3 and +2 lay above its separated parts at every Fermi level, so there it isn't bound, and would last only while they can't move."]}, "run_times": ["HSE06 relaxation and search for lower electronic states in our DFT code, 4 runs (189 atoms): 21 to 24 s each on one H100.", "HSE06 in our DFT code: both charges' relaxations, the points of both curves, and the searches for lower electronic states (189 atoms): 162 s on one H100.", "HSE06 relaxation of the perfect supercell, and band edges in the primitive cell, in our DFT code (190 atoms): 22 s on one H200.", "HSE06 electron–phonon couplings with the band edges in our DFT code (189 atoms): 108 s on one H100.", "DD-r²SCAN in our DFT code: both charges' relaxations, the points of both curves, and the searches for lower electronic states (189 atoms): 186 s on one H100.", "DD-r²SCAN relaxation of the perfect supercell, and band edges in the primitive cell, in our DFT code (190 atoms): 14 s on one H200.", "HISS in our DFT code: both charges' relaxations, the points of both curves, and the searches for lower electronic states (189 atoms): 201 s on one H100.", "HISS relaxation of the perfect supercell, and band edges in the primitive cell, in our DFT code (190 atoms): 28 s on one H200.", "r²SCAN in our DFT code: both charges' relaxations, the points of both curves, and the searches for lower electronic states (189 atoms): 653 s on 32 vCPUs (Intel Xeon 6975P-C).", "r²SCAN relaxation of the perfect supercell, and band edges in the primitive cell, in our DFT code (190 atoms): 12 s on 32 vCPUs (AMD EPYC)."]}